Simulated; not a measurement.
{"formula": "AgCu5S4", "space_group": "Pmmn", "property": "orbital make-up of the electronic states", "method": {"name": "r²SCAN, with Löwdin's projections of the states", "program": "our DFT code", "known_error": "In our tests on 61 crystals, our DFT code and VASP agreed within 0.05 eV on a centre and 1 point on a share nine times in ten, but another choice of orbitals often changes a share by 10 to 60% of itself, and typically moves a centre by 0.1 eV, or by 0.3 for an early metal's d and 0.7 for a metal's p."}, "notes": ["Our DFT code projects the states on free atoms' orbitals, made orthogonal by Löwdin's method, and our own script averages over energy, so counts and shares are approximate.", "A shell's centre is the mean energy of the middle 80% of its filled states, over all its element's atoms, and its marks are the means around their 10% and 90% points. Its count includes its share of the bonds, so a formally empty shell has one too.", "Energies are from the Fermi level, and states are counted down to −12 eV, or −17 for S 3p. A shell may have gaps between its marks, so its centre is a mean and needn't be a level. Weight in a distant band can pull a mark far out, and the centre too.", "Densities of states are of both spins, and are converged to about 5%, except beside narrow peaks and in dips. Those at the Fermi level are averaged over about 0.1 eV, so beside a steep edge they take in its tail.", "The rest of the states lies in shells that aren't named, such as most elements' outer s, or in no orbital, as between the atoms. Most metals' empty p shells aren't projected on, so their neighbours' counts and shares take in part of that weight."], "structure": {"origin_choice": 2, "cell": {"a": 7.575, "b": 8.745, "c": 5.297}, "sites": [["Ag", "2a", 0.25, 0.25, 0.1961], ["Cu", "2b", 0.25, 0.75, 0.7138], ["Cu", "8g", 0.0088, 0.0856, 0.8199], ["S", "4e", 0.25, 0.5338, 0.9737], ["S", "4f", 0.5013, 0.25, 0.5129]], "relaxed_in": "r²SCAN", "starting_structure": "a calculated one from the Alexandria database"}, "values": {"filled_shells": {"Ag 4d": {"electrons_per_atom": 9.8, "centre_eV": -3.98, "lower_mark_eV": -5.2, "upper_mark_eV": -2.5}, "Cu 3d": {"electrons_per_atom": 9.6, "centre_eV": -2.61, "lower_mark_eV": -4.4, "upper_mark_eV": -1.3}, "S 3p": {"electrons_per_atom": 4.9, "centre_eV": -4.01, "lower_mark_eV": -6.3, "upper_mark_eV": -0.8}}, "states_at_the_fermi_level_per_eV_per_atom": 0.43, "mean_states_per_eV_per_atom_in_ranges_from_the_fermi_level": {"−1.5 to 0 eV": 0.74, "−0.3 to 0 eV": 0.39, "0 to 0.3 eV": 0.46, "0 to 1.5 eV": 0.14}, "shares_at_the_fermi_level_percent": {"S 3p": 50, "Cu 3d": 41, "Ag 4d": 3, "the rest": 6}, "states_at_the_fermi_level_per_eV_per_atom_of_its_element": {"Ag 4d": 0.13, "Cu 3d": 0.35, "S 3p": 0.54}}, "ground_state": {"method": "r²SCAN", "program": "our DFT code", "energy_above_hull_meV_per_atom": 61, "magnetic_order": "none"}, "notes_on_the_results": {"notes": ["Within 1.5 eV of the Fermi level the density of states, per eV and atom and averaged over about 0.1 eV, is highest (1.09) at the lower end of that range. Unaveraged, it is under 0.002, as in a gap or a very light band, from about +0.77 to +1.12 eV."]}, "run_times": {"this_property": ["Our DFT code, r²SCAN single point with density of states (20 atoms, 140 k-points, 936-point k-mesh for the density of states): 2.0 min on 16 vCPUs (Intel Xeon)."]}}